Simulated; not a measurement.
{"formula": "As2Te3", "space_group": "C2/m", "property": "the elastic constants, and the bulk, shear and Young's moduli, in a hybrid", "method": {"name": "small strains in a hybrid, starting from the crystal as relaxed in HSEsol", "program": "dft", "run_in": "HSEsol", "as_run": ["The DFT code strained the relaxed crystal in HSEsol. Its stresses are corrected for a coarse k-mesh by runs of r²SCAN."], "by_quantity": ["bulk modulus: HSEsol, Hill's mean"], "in_general": "The crystal is strained slightly along each independent direction, in the hybrid that relaxed it and its own magnetic order. Each cell's atoms are relaxed on a coarse k-mesh, and r²SCAN's change of stress on a fine one corrects for that, except in a magnetic or correlated insulator, or where a strain nearly closes r²SCAN's gap. The moduli are Hill's means at 0 K. The DFT code relaxes the crystal and each strained cell's atoms, and gives the stresses. Our own scripts combine them and fit the constants."}, "notes": ["The DFT code strained the relaxed crystal in HSEsol. Its stresses are corrected for a coarse k-mesh by runs of r²SCAN."], "caution": "Some of these results are doubtful; see the notes after them.", "values": {"bulk_modulus_in_GPa": 28, "shear_modulus_in_GPa": 20, "Young's_modulus_in_GPa": 49}, "structure": {"cell": {"a": 14.403, "b": 3.979, "c": 9.848, "beta": 94.78}, "sites": [["As", "4i", 0.115, 0, 0.4382], ["As", "4i", 0.295, 0, 0.8579], ["Te", "4i", 0.1281, 0, 0.9677], ["Te", "4i", 0.2778, 0, 0.3381], ["Te", "4i", 0.467, 0, 0.7142]], "relaxed_in": "HSEsol", "starting_structure": "a measured one from the Crystallography Open Database"}, "notes_on_the_results": {"notes": ["Elastic constants in GPa (atoms relaxed under strains of about 1%, x along a and y in the plane of a and b): C₁₁ = 39.4, C₁₂ = 8.4, C₁₃ = 8.7, C₂₂ = 99.6, C₂₃ = 27.1, C₃₃ = 48.2, C₄₄ = 40.8, C₅₅ = 16.0, C₆₆ = 13.1, C₁₅ = −5.4, C₂₅ = 9.0, C₃₅ = −1.9, C₄₆ = 7.1.", "A polycrystal, by Hill's mean: bulk modulus 27.6 GPa, shear modulus 20.4 GPa, Young's modulus 49.1 GPa, Poisson's ratio 0.20. The crystal is so anisotropic that the mean is only a rough guide, since Reuss's and Voigt's bounds put the shear modulus between 17.3 and 23.5 GPa.", "Held at HSEsol's lattice and not its own, and with its atoms relaxed, r²SCAN gives a bulk modulus of 35.4 GPa and a shear modulus of 22.5 GPa."]}, "run_times": {"this_calculation": ["r²SCAN relaxation in a fixed cell for the elastic constants, 9 runs (10 atoms, 225 k-points): from 24 s to 2.3 min (both of those: 6 steps) on 16 vCPUs, summing to 9.6 min.", "HSEsol relaxation in a fixed cell for the elastic constants, 8 runs (10 atoms, 36 k-points): from 4.0 min (4 steps) to 14 min (6 steps) on 16 vCPUs, summing to 57 min.", "r²SCAN single point for the elastic constants, 8 runs (10 atoms, 36 k-points): 6 to 8 s each on 4 vCPUs (AMD EPYC), summing to 53 s.", "r²SCAN single point for the elastic constants, 8 runs (10 atoms, 225 k-points): 6 to 18 s each on 16 vCPUs, summing to 95 s.", "Together these used 18 vCPU-hours."]}}